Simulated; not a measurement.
{"material": "amorphous SiO₂/largely crystalline HfO₂ with an oxide layer of 75% La and 25% Tc", "family": "dipole layers between amorphous silica and largely crystalline hafnia", "design": {"dopant": "La", "codopant": "Tc", "share": 25}, "added_cations_1e14_per_cm2": {"La": 5.44, "Tc": 1.81}, "method": "Learned potentials made this structure. NEP89 quenched the two films, and PET-MAD relaxed them, and then, with every mass set to 25 u, melted the middle of the stack at 5000 K, held it at 3200 K for 4.5 ps, cooled it to 1400 K in 9 ps and then to 100 K, and relaxed it. r²SCAN at 500 eV (PAW, Γ point, dipole correction) then relaxed it for up to 12 steps, towards 0.12 eV/Å. Atoms tagged 0 stayed where the potentials put them, and those tagged 2 moved as one body. The undoped stacks' and crystalline oxides' values were calculated beforehand in the DFT code, with the same PAW files. A threshold shift is the vacuum step of a blank, which is the same stack with a layer of HfO₂, less this stack's. In trials with Tc alone, no chain of bonds joined the silica to the hafnia in 8 of 11 cells. The shift of such a cell is that of two separate faces with the oxide between them, and not of a bonded gate stack.", "check_against_measurements": "This method missed its check: for six elements, differences between mean shifts were 0.32 V off, where 0.25 was allowed and predicting no change gives 0.44. That supports a large change's direction, and not its size. The other quantities are unchecked. No measured shift was compared for Tc.", "limits": "There is no silicon channel, gate metal or fixed charge, and the layer was put at the interface by hand. The potentials have no explicit long-range electrostatics. PET-MAD's energies favour large dipoles more than r²SCAN's do, so it probably exaggerates differences between layers. The slab's free faces can set its gap. The melt's height is fixed by an assumed volume for each oxide, which the added thickness mostly repeats.", "note": "This is one small glass. Its step scatters from glass to glass by 0.6 to 1.2 V, depending on the layer, so only the mean of many is a prediction. A state's shares are as the DFT code divides it among the atoms, and another division would give other shares.", "zero_of_the_shifts": "The blank only adds HfO₂ to HfO₂, which should shift nothing, yet its vacuum step lies 0.26 ± 0.05 V from that of the stack with no layer, for an unknown cause. So the zero of these shifts is unsure by about that much, and those from the blank were mostly more negative than the measured ones.", "threshold_shift_of_all_cells_V": {"mean": -0.511, "standard_error": 0.071, "cells": 113, "mean_from_the_stack_with_no_layer": -0.247}, "r2SCAN": {"vacuum_step_hafnia_less_silica_eV": -0.749, "slab_gap_eV": 1.393, "highest_filled_state_shares": {"O": 0.94, "Si": 0.0, "Hf": 0.02, "La": 0.04, "Tc": 0.0}, "lowest_empty_state_shares": {"O": 0.47, "Si": 0.0, "Hf": 0.0, "La": 0.02, "Tc": 0.5}, "threshold_shift_V": -0.941, "largest_force_left_eV_per_angstrom": 0.657, "dopants": {"La": {"effective_coordination_number": 5.71, "oxygen_bond_angstrom": 2.441, "share_of_its_oxygens_on_Si": 0.19, "share_of_its_oxygens_on_Hf": 0.62}, "Tc": {"effective_coordination_number": 4.03, "oxygen_bond_angstrom": 1.741, "share_of_its_oxygens_on_Si": 0.0, "share_of_its_oxygens_on_Hf": 0.25}}, "Si_O_Si_bridges": 46, "oxygens_on_one_Si": 4, "O_O_bonds": 0}, "structure_from_the_learned_potentials": {"cell_angstrom": [10.5, 10.5, 30.0], "elements": "O O O O O O O O O Si O O Si Si O Si Si Si O O O O O O O Si O O O O O Si O O O O O O O O O O Si Si Si O Si O O O Si O O O Si Si O O Si Si Si O Si O Si Si O O Si O Si Si O Hf O O O O O O O Hf Hf O O O Hf Hf O Hf O O O Hf Hf O Hf O O O Hf O O O O O O Hf O O O O Hf O O Hf O Hf Hf O O O O Hf O Hf O O O O O Hf O Hf Hf O Hf Hf O Hf O Hf O O La La La O O O O La O O Tc O O O La O La Tc O O O O O O", "tags": "100100010010101110101101110110001101111000110010000000101110111110110000222121121221112121122211111112121211212221111122122112111222221221222122111111111111111111111111", "positions_angstrom": [[1.618, 1.352, 10.401], [7.977, 2.748, 6.804], [0.426, 9.484, 7.387], [2.751, 10.108, 12.012], [2.584, 2.646, 5.677], [4.185, 0.449, 6.138], [9.515, 9.741, 5.2], [1.674, 5.631, 9.874], [2.039, 4.202, 7.703], [7.746, 1.691, 8.0], [0.193, 10.162, 12.031], [6.371, 1.012, 7.543], [2.516, 0.582, 9.282], [0.568, 9.525, 5.76], [6.136, 4.04, 12.641], [5.259, 4.974, 9.658], [1.469, 6.123, 11.418], [9.56, 9.828, 8.174], [6.522, 10.166, 10.108], [1.297, 8.131, 5.263], [8.484, 6.28, 10.004], [4.123, 0.646, 9.583], [8.597, 4.931, 5.563], [8.747, 8.345, 11.801], [7.493, 2.084, 9.573], [2.636, 2.251, 13.97], [0.085, 3.268, 6.175], [7.785, 6.074, 12.495], [5.631, 5.969, 10.923], [8.351, 9.051, 7.419], [9.152, 0.88, 8.004], [5.559, 10.349, 6.796], [3.93, 2.815, 13.057], [10.375, 6.271, 11.769], [2.138, 6.81, 7.439], [2.167, 9.493, 9.535], [9.667, 9.476, 9.721], [5.952, 1.651, 11.738], [1.906, 3.377, 14.9], [9.245, 4.48, 8.147], [2.243, 1.184, 7.829], [7.773, 6.522, 7.514], [8.868, 6.748, 11.503], [2.851, 8.898, 10.911], [9.147, 3.828, 6.638], [1.614, 5.299, 5.38], [5.09, 3.006, 11.912], [8.038, 7.598, 5.177], [1.598, 0.23, 5.427], [6.657, 4.666, 8.774], [1.607, 3.85, 6.185], [4.051, 5.562, 8.697], [10.165, 6.702, 6.543], [6.602, 9.758, 5.656], [7.075, 1.04, 10.753], [1.216, 6.734, 6.104], [1.434, 1.78, 12.965], [8.862, 8.164, 16.342], [5.063, 9.797, 9.558], [2.69, 1.112, 6.26], [6.2, 5.71, 12.448], [2.106, 7.624, 11.468], [9.338, 9.748, 11.279], [4.41, 8.663, 10.518], [1.478, 0.619, 11.863], [8.066, 5.465, 8.694], [4.708, 3.624, 10.452], [8.374, 0.524, 11.562], [8.619, 6.443, 6.141], [5.19, 9.317, 8.028], [2.451, 5.576, 8.451], [8.099, 9.102, 5.807], [5.712, 3.973, 23.005], [4.242, 7.474, 24.393], [2.946, 2.227, 24.768], [4.422, 5.733, 21.096], [5.388, 9.223, 24.818], [9.686, 0.181, 15.314], [9.615, 9.185, 20.882], [8.241, 3.975, 22.815], [7.108, 5.753, 21.196], [6.828, 5.723, 23.296], [1.578, 2.226, 23.293], [9.649, 5.667, 20.781], [1.882, 5.766, 21.113], [4.42, 9.257, 20.963], [1.579, 9.225, 23.29], [0.753, 5.792, 19.345], [0.14, 2.223, 24.819], [3.312, 0.484, 20.691], [9.908, 7.417, 18.993], [2.947, 9.228, 24.765], [2.945, 5.73, 24.767], [4.242, 0.473, 24.395], [8.493, 3.969, 20.626], [1.85, 2.147, 21.156], [3.329, 3.99, 20.78], [4.541, 0.211, 18.908], [4.391, 4.42, 18.881], [0.809, 9.359, 17.182], [2.87, 3.948, 17.437], [2.992, 7.475, 22.808], [9.648, 2.281, 20.847], [5.387, 5.723, 24.818], [10.054, 4.994, 15.493], [8.196, 5.726, 24.772], [7.196, 0.264, 19.097], [5.866, 9.179, 19.45], [0.462, 3.976, 23.006], [7.095, 9.17, 21.131], [0.463, 7.476, 23.005], [0.14, 9.225, 24.818], [9.493, 7.475, 24.398], [1.899, 7.566, 19.238], [7.164, 2.26, 21.041], [5.784, 5.837, 19.609], [7.174, 7.385, 19.136], [0.572, 9.203, 19.485], [4.241, 3.973, 24.396], [8.242, 0.475, 22.814], [1.842, 9.243, 21.154], [8.198, 2.227, 24.773], [8.243, 7.474, 22.814], [0.63, 2.173, 19.442], [3.707, 5.05, 15.997], [6.829, 2.225, 23.298], [4.359, 2.261, 20.62], [9.941, 0.481, 19.109], [1.4, 2.323, 17.392], [2.992, 0.476, 22.809], [5.714, 0.475, 23.006], [9.494, 0.474, 24.397], [0.463, 0.475, 23.002], [1.577, 5.727, 23.292], [3.255, 7.522, 20.725], [5.388, 2.224, 24.823], [6.83, 9.225, 23.295], [8.472, 0.501, 20.639], [5.716, 7.474, 23.005], [9.492, 3.974, 24.4], [8.197, 9.228, 24.771], [8.531, 7.427, 20.669], [2.989, 3.975, 22.812], [0.139, 5.725, 24.82], [5.604, 4.137, 15.204], [5.924, 2.255, 18.807], [3.094, 0.42, 16.996], [5.455, 6.167, 13.783], [2.1, 5.302, 12.617], [1.947, 0.402, 19.186], [3.105, 1.001, 14.839], [10.146, 2.886, 15.874], [9.852, 3.932, 18.814], [1.405, 5.442, 17.412], [10.182, 9.127, 15.849], [4.642, 7.472, 19.176], [3.876, 7.926, 15.429], [1.925, 3.911, 19.361], [8.522, 5.591, 17.189], [6.278, 6.376, 16.386], [1.785, 5.818, 14.834], [5.559, 7.891, 15.752], [4.301, 2.463, 17.006], [6.443, 8.628, 14.537], [7.637, 3.683, 16.251], [0.535, 8.271, 14.643], [5.713, 8.997, 17.093], [7.187, 4.386, 19.041]]}, "structure_after_r2SCAN": {"cell_angstrom": [10.5, 10.5, 30.0], "elements": "O O O O O O O O O Si O O Si Si O Si Si Si O O O O O O O Si O O O O O Si O O O O O O O O O O Si Si Si O Si O O O Si O O O Si Si O O Si Si Si O Si O Si Si O O Si O Si Si O Hf O O O O O O O Hf Hf O O O Hf Hf O Hf O O O Hf Hf O Hf O O O Hf O O O O O O Hf O O O O Hf O O Hf O Hf Hf O O O O Hf O Hf O O O O O Hf O Hf Hf O Hf Hf O Hf O Hf O O La La La O O O O La O O Tc O O O La O La Tc O O O O O O", "tags": "100100010010101110101101110110001101111000110010000000101110111110110000222121121221112121122211111112121211212221111122122112111222221221222122111111111111111111111111", "positions_angstrom": [[1.695, 1.391, 10.464], [7.977, 2.748, 6.804], [0.426, 9.484, 7.387], [2.796, 10.066, 11.996], [2.584, 2.646, 5.677], [4.185, 0.449, 6.138], [9.515, 9.741, 5.2], [1.686, 5.598, 9.868], [2.039, 4.202, 7.703], [7.746, 1.691, 8.0], [0.251, 10.203, 12.048], [6.371, 1.012, 7.543], [2.538, 0.615, 9.3], [0.568, 9.525, 5.76], [6.139, 4.129, 12.545], [5.27, 4.99, 9.605], [1.515, 6.078, 11.424], [9.56, 9.828, 8.174], [6.532, 10.151, 10.112], [1.297, 8.131, 5.263], [8.505, 6.278, 9.999], [4.152, 0.659, 9.588], [8.597, 4.931, 5.563], [8.918, 8.285, 11.818], [7.538, 2.068, 9.572], [3.052, 2.017, 13.88], [0.085, 3.268, 6.175], [7.781, 6.085, 12.47], [5.623, 6.011, 10.837], [8.351, 9.051, 7.419], [9.152, 0.88, 8.004], [5.559, 10.349, 6.796], [4.008, 2.684, 12.744], [10.41, 6.11, 11.763], [2.138, 6.81, 7.439], [2.17, 9.532, 9.52], [9.706, 9.459, 9.712], [6.161, 1.704, 11.761], [2.723, 3.191, 14.952], [9.245, 4.48, 8.147], [2.243, 1.184, 7.829], [7.773, 6.522, 7.514], [8.94, 6.688, 11.506], [2.839, 8.878, 10.876], [9.147, 3.828, 6.638], [1.614, 5.299, 5.38], [5.212, 3.009, 11.764], [8.038, 7.598, 5.177], [1.598, 0.23, 5.427], [6.657, 4.666, 8.774], [1.607, 3.85, 6.185], [4.051, 5.562, 8.697], [10.165, 6.702, 6.543], [6.602, 9.758, 5.656], [7.167, 0.995, 10.735], [1.216, 6.734, 6.104], [1.62, 1.681, 13.128], [9.619, 8.233, 15.959], [5.068, 9.793, 9.559], [2.69, 1.112, 6.26], [6.181, 5.793, 12.354], [2.04, 7.625, 11.391], [9.437, 9.707, 11.279], [4.399, 8.641, 10.482], [1.562, 0.624, 11.914], [8.066, 5.465, 8.694], [4.806, 3.588, 10.319], [8.437, 0.453, 11.552], [8.619, 6.443, 6.141], [5.19, 9.317, 8.028], [2.451, 5.576, 8.451], [8.099, 9.102, 5.807], [6.781, 3.313, 22.628], [5.312, 6.814, 24.016], [4.016, 1.567, 24.391], [5.454, 5.07, 20.763], [6.458, 8.563, 24.441], [10.798, 0.205, 15.333], [10.667, 8.508, 20.511], [9.311, 3.315, 22.438], [8.157, 5.129, 20.827], [7.898, 5.063, 22.919], [2.647, 1.566, 22.916], [10.676, 5.024, 20.399], [2.916, 5.106, 20.733], [5.46, 8.597, 20.579], [2.649, 8.565, 22.913], [1.733, 5.105, 18.993], [1.21, 1.563, 24.442], [4.349, -0.187, 20.312], [10.868, 6.763, 18.551], [4.017, 8.568, 24.388], [4.015, 5.069, 24.39], [5.312, -0.187, 24.018], [9.528, 3.31, 20.229], [2.909, 1.477, 20.779], [4.363, 3.33, 20.408], [5.552, -0.421, 18.516], [5.426, 3.74, 18.551], [1.797, 8.765, 16.818], [3.869, 3.326, 17.061], [4.062, 6.815, 22.431], [10.689, 1.625, 20.478], [6.456, 5.063, 24.441], [10.96, 5.197, 15.384], [9.266, 5.066, 24.395], [8.218, -0.393, 18.73], [6.866, 8.538, 19.065], [1.531, 3.316, 22.629], [8.141, 8.494, 20.736], [1.532, 6.816, 22.628], [1.21, 8.565, 24.441], [10.562, 6.815, 24.021], [2.88, 6.881, 18.864], [8.214, 1.598, 20.66], [6.796, 5.153, 19.292], [8.169, 6.743, 18.729], [1.603, 8.542, 19.128], [5.31, 3.313, 24.019], [9.312, -0.185, 22.436], [2.895, 8.575, 20.772], [9.268, 1.567, 24.396], [9.313, 6.814, 22.437], [1.693, 1.489, 19.094], [4.799, 4.612, 15.823], [7.899, 1.565, 22.921], [5.396, 1.593, 20.27], [10.966, -0.189, 18.754], [2.482, 1.661, 17.103], [4.061, -0.185, 22.432], [6.784, -0.185, 22.629], [10.564, -0.186, 24.02], [1.533, -0.185, 22.625], [2.647, 5.067, 22.915], [4.27, 6.852, 20.344], [6.458, 1.564, 24.446], [7.9, 8.565, 22.918], [9.507, -0.154, 20.262], [6.786, 6.814, 22.628], [10.562, 3.314, 24.022], [9.267, 8.567, 24.394], [9.545, 6.789, 20.296], [4.059, 3.315, 22.434], [1.209, 5.065, 24.443], [6.595, 3.578, 15.053], [6.928, 1.612, 18.496], [4.06, -0.167, 16.576], [5.368, 6.42, 13.576], [2.295, 5.305, 12.558], [2.969, -0.294, 18.816], [3.653, 0.706, 14.532], [11.054, 2.958, 16.011], [10.912, 3.229, 18.452], [2.384, 4.74, 17.074], [11.089, 9.025, 15.554], [5.657, 6.791, 18.82], [4.42, 7.817, 15.478], [2.952, 3.267, 19.008], [9.295, 5.784, 16.673], [7.181, 6.093, 15.462], [2.817, 5.695, 14.778], [6.158, 7.578, 15.244], [5.399, 1.93, 16.52], [6.756, 8.644, 14.086], [8.637, 3.561, 15.903], [1.232, 8.29, 14.165], [6.675, 8.355, 16.736], [8.187, 3.718, 18.712]]}, "run_times": ["melt and quench of 2 cells with the learned potential PET-MAD, 64 runs (168 atoms): 2,134 to 11,784 s each on 4 vCPUs (AMD EPYC, Intel Xeon).", "r²SCAN relaxation, 128 runs (168 atoms): 155 to 1,141 s each on 16 vCPUs (AMD EPYC, Intel Xeon).", "HSE06 single point, 4 runs (168 atoms): 984 to 2,833 s each on 16 vCPUs (AMD EPYC, Intel Xeon)."]}